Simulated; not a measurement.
{"material": "amorphous SiO₂/largely crystalline HfO₂ with an oxide layer of 75% Ta and 25% Li", "family": "dipole layers between amorphous silica and largely crystalline hafnia", "design": {"dopant": "Li", "codopant": "Ta", "share": 75}, "added_cations_1e14_per_cm2": {"Li": 1.81, "Ta": 5.44}, "method": "Learned potentials made this structure. NEP89 quenched the two films, and PET-MAD relaxed them, and then, with every mass set to 25 u, melted the middle of the stack at 5000 K, held it at 3200 K for 4.5 ps, cooled it to 1400 K in 9 ps and then to 100 K, and relaxed it. r²SCAN at 500 eV (PAW, Γ point, dipole correction) then relaxed it for up to 12 steps, towards 0.12 eV/Å. Atoms tagged 0 stayed where the potentials put them, and those tagged 2 moved as one body. The undoped stacks' and crystalline oxides' values were calculated beforehand in the DFT code, with the same PAW files. A threshold shift is the vacuum step of a blank, which is the same stack with a layer of HfO₂, less this stack's.", "check_against_measurements": "This method missed its check: for six elements, differences between mean shifts were 0.32 V off, where 0.25 was allowed and predicting no change gives 0.44. That supports a large change's direction, and not its size. The other quantities are unchecked. No measured shift was compared for Li.", "limits": "There is no silicon channel, gate metal or fixed charge, and the layer was put at the interface by hand. The potentials have no explicit long-range electrostatics. PET-MAD's energies favour large dipoles more than r²SCAN's do, so it probably exaggerates differences between layers. The slab's free faces can set its gap. The melt's height is fixed by an assumed volume for each oxide, which the added thickness mostly repeats.", "note": "This is one small glass. Its step scatters from glass to glass by 0.6 to 1.2 V, depending on the layer, so only the mean of many is a prediction. A state's shares are as the DFT code divides it among the atoms, and another division would give other shares.", "zero_of_the_shifts": "The blank only adds HfO₂ to HfO₂, which should shift nothing, yet its vacuum step lies 0.26 ± 0.05 V from that of the stack with no layer, for an unknown cause. So the zero of these shifts is unsure by about that much, and those from the blank were mostly more negative than the measured ones.", "threshold_shift_of_all_cells_V": {"mean": -0.517, "standard_error": 0.08, "cells": 126, "mean_from_the_stack_with_no_layer": -0.257}, "r2SCAN": {"vacuum_step_hafnia_less_silica_eV": -0.413, "slab_gap_eV": 3.535, "highest_filled_state_shares": {"O": 0.95, "Si": 0.0, "Hf": 0.05, "Ta": 0.0, "Li": 0.0}, "lowest_empty_state_shares": {"O": 0.34, "Si": 0.01, "Hf": 0.07, "Ta": 0.57, "Li": 0.01}, "threshold_shift_V": -0.677, "largest_force_left_eV_per_angstrom": 0.099, "dopants": {"Li": {"effective_coordination_number": 3.7, "oxygen_bond_angstrom": 1.966, "share_of_its_oxygens_on_Si": 0.29, "share_of_its_oxygens_on_Hf": 0.14}, "Ta": {"effective_coordination_number": 4.86, "oxygen_bond_angstrom": 1.928, "share_of_its_oxygens_on_Si": 0.31, "share_of_its_oxygens_on_Hf": 0.59}}, "Si_O_Si_bridges": 43, "oxygens_on_one_Si": 10, "O_O_bonds": 0}, "structure_from_the_learned_potentials": {"cell_angstrom": [10.5, 10.5, 29.0], "elements": "O O O Si O O Si Si O O O O O O Si O O Si Si O O O Si O O Si Si Si Si O O O Si Si O O O O O O O O O Si O Si O O O O O O Si Si Si O Si O Si O Si O O Si O Si Si O O O O O O O Hf Hf O O O Hf O O O Hf O Hf Hf O O O O Hf O Hf O O Hf O Hf O Hf O O Hf O Hf O O O O O O Hf O O O O Hf Hf Hf O O O O O Hf O Hf O O O Hf Hf Hf O O Hf O Hf O O O O O O O O O O O Ta O O Ta O O Li Ta Ta O O O O Li O Ta O Ta", "tags": "010101000100110001111001111100000010100001110011001100111000000011110011212111122111122221111111211112222122122221112211222111121211211221221121111111111111111111111111", "positions_angstrom": [[1.491, 1.993, 8.631], [3.359, 2.804, 10.494], [9.067, 2.102, 5.126], [4.958, 8.61, 11.717], [9.126, 8.83, 7.283], [1.175, 5.125, 15.328], [10.117, 4.784, 8.007], [3.852, 3.66, 6.294], [1.049, 8.034, 7.35], [5.02, 8.334, 10.108], [8.272, 7.332, 5.283], [5.706, 0.946, 7.852], [7.52, 2.144, 9.543], [0.223, 10.196, 8.666], [5.2, 6.271, 6.909], [8.322, 10.027, 5.088], [3.523, 3.583, 7.855], [0.79, 0.853, 9.609], [4.741, 4.888, 16.776], [8.651, 3.621, 11.428], [8.644, 8.828, 11.565], [2.605, 4.09, 5.382], [10.39, 8.672, 8.286], [1.734, 0.026, 10.653], [9.446, 6.274, 11.572], [8.602, 2.13, 10.75], [7.54, 9.974, 11.23], [9.902, 4.736, 11.214], [1.323, 4.971, 5.757], [8.034, 4.657, 5.479], [4.728, 7.453, 5.903], [4.507, 6.543, 8.356], [7.152, 0.854, 8.604], [3.943, 8.838, 6.199], [2.502, 7.966, 9.888], [4.949, 4.838, 6.205], [10.198, 4.696, 9.607], [9.481, 3.463, 7.303], [6.614, 1.457, 5.407], [8.233, 0.871, 7.385], [0.058, 4.29, 5.017], [7.341, 10.095, 9.613], [3.401, 4.451, 17.766], [3.893, 7.901, 9.024], [1.112, 4.947, 7.385], [1.286, 8.006, 5.737], [0.091, 2.917, 15.827], [4.876, 2.24, 14.435], [4.82, 10.1, 5.772], [6.773, 6.34, 7.17], [10.084, 1.661, 10.321], [10.006, 7.774, 9.544], [9.26, 3.594, 5.686], [5.319, 1.043, 6.262], [2.827, 2.827, 9.077], [2.268, 7.306, 16.838], [3.924, 3.486, 14.075], [9.29, 6.03, 7.368], [9.034, 8.709, 5.659], [0.013, 8.662, 5.009], [8.076, 6.075, 6.286], [2.578, 8.879, 5.349], [1.52, 6.485, 5.26], [8.101, 0.973, 5.762], [3.192, 6.895, 14.027], [2.101, 8.993, 11.112], [9.833, 7.792, 11.145], [0.757, 8.308, 11.759], [3.565, 8.89, 7.778], [4.25, 2.17, 5.866], [6.133, 9.716, 11.963], [4.636, 4.526, 13.009], [6.901, 5.417, 23.284], [1.795, 2.471, 18.014], [4.189, 5.654, 23.384], [4.39, 9.175, 19.696], [9.833, 0.892, 18.573], [0.616, 10.051, 20.159], [5.368, 7.354, 12.635], [4.305, 1.751, 23.424], [8.213, 0.302, 23.426], [3.9, 4.595, 15.293], [9.914, 7.396, 15.318], [9.366, 9.253, 19.634], [5.872, 0.112, 19.888], [6.97, 7.344, 22.598], [1.406, 3.61, 21.815], [5.267, 7.367, 23.817], [10.486, 3.534, 23.403], [7.73, 4.02, 20.234], [0.413, 5.886, 18.183], [6.282, 7.262, 17.795], [7.711, 2.572, 14.326], [8.947, 8.942, 16.453], [8.271, 1.301, 20.949], [6.873, 5.681, 14.218], [9.563, 9.125, 23.219], [10.341, 7.488, 20.077], [0.826, 4.095, 17.288], [4.56, 1.553, 17.792], [8.574, 2.36, 19.173], [8.029, 8.102, 23.991], [8.316, 6.227, 21.453], [9.179, 5.154, 22.978], [5.696, 2.001, 21.991], [1.311, 0.474, 18.443], [2.719, 2.161, 22.342], [4.899, 5.441, 21.569], [8.005, 7.076, 18.83], [2.334, 5.067, 22.821], [2.983, 0.043, 23.583], [8.488, 9.058, 21.509], [6.391, 3.923, 21.836], [2.761, 1.128, 19.922], [3.267, 9.432, 21.332], [2.47, 4.035, 20.127], [10.262, 6.814, 23.464], [4.178, 8.981, 23.053], [4.046, 5.452, 19.703], [6.218, 0.305, 17.85], [4.636, 3.702, 23.898], [5.497, 0.062, 23.544], [8.024, 3.341, 22.882], [9.362, 10.365, 15.115], [5.121, 6.415, 16.081], [9.224, 5.671, 19.599], [1.501, 0.442, 16.397], [9.39, 1.846, 22.761], [4.931, 3.491, 19.942], [0.211, 0.396, 23.371], [5.01, 7.318, 19.583], [1.56, 7.187, 15.103], [6.833, 0.161, 21.918], [1.431, 7.596, 18.637], [2.459, 6.752, 20.214], [2.882, 7.394, 23.279], [1.692, 0.265, 21.85], [5.516, 5.431, 18.206], [1.298, 6.872, 22.072], [5.803, 8.815, 21.651], [0.324, 1.953, 21.299], [0.037, 5.153, 21.337], [0.84, 8.841, 22.187], [7.941, 9.606, 18.102], [3.432, 9.109, 12.041], [9.896, 3.76, 18.745], [8.096, 0.936, 11.789], [6.491, 0.345, 15.833], [10.472, 8.885, 17.791], [5.892, 3.793, 16.414], [4.914, 6.123, 14.048], [7.495, 7.637, 16.084], [8.557, 5.098, 16.761], [3.552, 2.585, 18.999], [5.278, 9.018, 17.745], [2.642, 9.3, 18.637], [7.687, 4.116, 13.236], [6.454, 2.213, 15.56], [0.668, 0.295, 14.799], [2.401, 3.094, 13.845], [1.328, 9.161, 14.307], [9.391, 4.765, 14.043], [7.36, 2.015, 17.648], [8.73, 1.204, 13.671], [0.211, 1.695, 13.559], [0.555, 3.652, 14.104], [0.58, 4.251, 12.166], [8.496, 5.981, 15.238]]}, "structure_after_r2SCAN": {"cell_angstrom": [10.5, 10.5, 29.0], "elements": "O O O Si O O Si Si O O O O O O Si O O Si Si O O O Si O O Si Si Si Si O O O Si Si O O O O O O O O O Si O Si O O O O O O Si Si Si O Si O Si O Si O O Si O Si Si O O O O O O O Hf Hf O O O Hf O O O Hf O Hf Hf O O O O Hf O Hf O O Hf O Hf O Hf O O Hf O Hf O O O O O O Hf O O O O Hf Hf Hf O O O O O Hf O Hf O O O Hf Hf Hf O O Hf O Hf O O O O O O O O O O O Ta O O Ta O O Li Ta Ta O O O O Li O Ta O Ta", "tags": "010101000100110001111001111100000010100001110011001100111000000011110011212111122111122221111111211112222122122221112211222111121211211221221121111111111111111111111111", "positions_angstrom": [[1.491, 1.993, 8.631], [3.357, 2.808, 10.494], [9.067, 2.102, 5.126], [4.926, 8.643, 11.717], [9.126, 8.83, 7.283], [1.04, 5.23, 15.272], [10.117, 4.784, 8.007], [3.852, 3.66, 6.294], [1.049, 8.034, 7.35], [5.005, 8.343, 10.109], [8.272, 7.332, 5.283], [5.706, 0.946, 7.852], [7.493, 2.159, 9.525], [0.23, 10.206, 8.627], [5.2, 6.271, 6.909], [8.322, 10.027, 5.088], [3.523, 3.583, 7.855], [0.759, 0.859, 9.598], [4.582, 4.969, 16.764], [8.62, 3.647, 11.394], [8.625, 8.86, 11.57], [2.605, 4.09, 5.382], [10.39, 8.672, 8.286], [1.676, 0.031, 10.657], [9.371, 6.304, 11.534], [8.574, 2.15, 10.739], [7.517, 9.999, 11.232], [9.857, 4.773, 11.204], [1.323, 4.971, 5.757], [8.034, 4.657, 5.479], [4.728, 7.453, 5.903], [4.507, 6.543, 8.356], [7.152, 0.854, 8.604], [3.943, 8.838, 6.199], [2.483, 7.982, 9.88], [4.949, 4.838, 6.205], [10.183, 4.714, 9.599], [9.481, 3.463, 7.303], [6.614, 1.457, 5.407], [8.233, 0.871, 7.385], [0.058, 4.29, 5.017], [7.341, 10.098, 9.609], [3.229, 4.548, 17.728], [3.882, 7.902, 9.032], [1.112, 4.947, 7.385], [1.286, 8.006, 5.737], [-0.083, 3.01, 15.79], [4.766, 2.32, 14.428], [4.82, 10.1, 5.772], [6.773, 6.34, 7.17], [10.041, 1.673, 10.273], [9.984, 7.798, 9.543], [9.26, 3.594, 5.686], [5.319, 1.043, 6.262], [2.822, 2.83, 9.08], [2.067, 7.42, 16.795], [3.774, 3.532, 14.067], [9.29, 6.03, 7.368], [9.034, 8.709, 5.659], [0.013, 8.662, 5.009], [8.076, 6.075, 6.286], [2.578, 8.879, 5.349], [1.52, 6.485, 5.26], [8.101, 0.973, 5.762], [3.054, 7.001, 13.996], [2.07, 9.003, 11.112], [9.8, 7.814, 11.142], [0.737, 8.288, 11.749], [3.565, 8.89, 7.778], [4.25, 2.17, 5.866], [6.105, 9.748, 11.952], [4.434, 4.59, 12.985], [6.699, 5.517, 23.252], [1.594, 2.58, 17.982], [3.987, 5.754, 23.351], [4.168, 9.276, 19.664], [9.632, 0.983, 18.54], [0.427, 10.165, 20.122], [5.292, 7.389, 12.637], [4.104, 1.852, 23.391], [8.011, 0.403, 23.393], [3.758, 4.66, 15.27], [9.76, 7.513, 15.263], [9.174, 9.392, 19.617], [5.653, 0.22, 19.847], [6.769, 7.445, 22.565], [1.205, 3.71, 21.782], [5.066, 7.467, 23.784], [10.285, 3.635, 23.371], [7.546, 4.112, 20.208], [0.236, 5.982, 18.164], [6.066, 7.361, 17.764], [7.583, 2.678, 14.328], [8.753, 9.05, 16.42], [8.081, 1.383, 20.914], [6.719, 5.732, 14.215], [9.362, 9.225, 23.186], [10.122, 7.605, 20.034], [0.6, 4.193, 17.274], [4.38, 1.666, 17.72], [8.389, 2.457, 19.16], [7.828, 8.203, 23.958], [8.114, 6.328, 21.42], [8.977, 5.254, 22.945], [5.494, 2.101, 21.958], [1.118, 0.585, 18.397], [2.518, 2.261, 22.309], [4.698, 5.542, 21.536], [7.776, 7.103, 18.773], [2.133, 5.167, 22.788], [2.782, 0.144, 23.55], [8.286, 9.158, 21.476], [6.189, 4.023, 21.803], [2.588, 1.221, 19.872], [3.063, 9.537, 21.301], [2.269, 4.14, 20.082], [10.06, 6.914, 23.431], [3.977, 9.081, 23.021], [3.838, 5.549, 19.679], [6.016, 0.388, 17.829], [4.434, 3.802, 23.866], [5.295, 0.162, 23.511], [7.822, 3.442, 22.85], [9.252, 10.451, 15.084], [4.935, 6.5, 16.056], [9.028, 5.767, 19.584], [1.326, 0.534, 16.363], [9.189, 1.946, 22.728], [4.73, 3.589, 19.913], [0.01, 0.497, 23.338], [4.788, 7.424, 19.53], [1.41, 7.298, 15.051], [6.631, 0.262, 21.885], [1.216, 7.704, 18.606], [2.252, 6.865, 20.18], [2.68, 7.495, 23.247], [1.491, 0.365, 21.818], [5.334, 5.528, 18.193], [1.097, 6.972, 22.039], [5.602, 8.916, 21.618], [0.114, 2.063, 21.256], [-0.162, 5.255, 21.303], [0.639, 8.941, 22.154], [7.738, 9.68, 18.073], [3.406, 9.165, 12.014], [9.707, 3.853, 18.733], [8.06, 0.967, 11.777], [6.393, 0.433, 15.811], [10.256, 8.978, 17.758], [5.754, 3.9, 16.402], [4.749, 6.168, 14.044], [7.344, 7.685, 16.066], [8.523, 5.14, 16.666], [3.368, 2.68, 18.953], [5.075, 9.13, 17.699], [2.429, 9.407, 18.603], [7.552, 4.202, 13.209], [6.338, 2.311, 15.57], [0.539, 0.417, 14.739], [2.255, 3.092, 13.882], [1.185, 9.284, 14.228], [9.263, 4.873, 13.953], [7.176, 2.105, 17.639], [8.588, 1.283, 13.71], [0.01, 1.816, 13.505], [0.416, 3.753, 14.088], [0.555, 4.327, 12.14], [8.361, 6.078, 15.187]]}, "run_times": ["melt and quench of 2 cells with the learned potential PET-MAD, 64 runs (168 atoms): 2,199 to 11,601 s each on 4 vCPUs (AMD EPYC, Intel Xeon).", "r²SCAN relaxation, 127 runs (168 atoms): 124 to 690 s each on 16 vCPUs (AMD EPYC, Intel Xeon).", "HSE06 single point, 4 runs (168 atoms): 436 to 1,161 s each on 16 vCPUs (AMD EPYC, Intel Xeon)."]}